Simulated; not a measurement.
{"step": "Nb(CH3)3Cl2* → Nb(CH2)(CH3)2Cl2* + H*", "covered_by": "Cl*, 12 in the cell, or 7.8 a nm²", "face": "NbSi₂(10-12)", "about": "Part of a network of reactions for the thermal atomic layer deposition of NbSi2 on itself. The slab was cut from the crystal at rev-vdW-DF2's lattice (a = 4.810, c = 6.607 Å), and is 7.6 Å thick, with its lowest 52% of atoms held and Si outermost. In rev-vdW-DF2 it had the lowest surface energy, by only 1 to 3%, of 24 endings of 6 low-index faces that aren't polar, each in its smallest cell, at chemical potentials midway between those of the film's equilibria with its two neighbouring solids. In rev-vdW-DF2's tests of this slab with Cl, CO and an adatom, a finer k-mesh than the energies' moved an energy of adsorption by up to 0.006 eV (0.5%), a wider cell (where the site was the same) by 0.01 eV (1.0%), and more held layers by 0.03 eV (2.5%), where the percentages are of those energies' mean size.", "method": "Plane-wave PAW DFT in our DFT code. rev-vdW-DF2 made the structures and vibrations, from starts that learned potentials proposed, and r²SCAN+rVV10, optB88-vdW and RPBE are single points on those structures. optB88-vdW is close kin to rev-vdW-DF2, so their agreement shows little. RPBE has no dispersion, so it binds large fragments too weakly, to the slab and to each other. A star marks what is adsorbed. Energies are electronic, with no zero-point energy unless they say so. PET-MAD ran with D3 dispersion. The slab is Nb27Si60, with its lowest 45 atoms held, in a cell of 1.53 nm² by 25 Å, with a dipole correction. Its k-mesh is 2×2 shifted for structures and 3×3 shifted for energies, which are extrapolated from a Gaussian smearing of 0.2 eV. Each energy had a search for lower electronic states. rev-vdW-DF2's also tested for a magnet, and the other methods have spin only where it found one. In a bond or a structure the slab's atoms are marked (s) and the layer's (l), and z is from the slab's highest atom under the layer alone. Atoms count as bonded within 1.22 times the sum of their covalent radii plus 0.1 Å, and hollows of different stacking aren't told apart. Wavenumbers are with the slab held still, so by the reduced mass the stretch of a bond to one of its atoms is too low, by up to about half where that atom is much the lighter. The layer is held still too, so the stretch of a heavy atom's bond to one of its light atoms can be several times too low. The layer's copies are spectators, and whatever the equation names is added to them. Every structure has that same count, which stay whole on the slab but are arranged anew, and its energy is taken against the layer alone, as its own search arranged it, which needn't be the lowest way. What is added can squeeze the spectators into the rest of a small cell, which can cost more than on a wide face at this coverage. Only a metal atom that is added, bare or in a complex, may bond to spectators, and not if one of its ligands is their like. Any other bond to one counts as another species, and so as another step. Whether such a layer would form, or last at a process's temperature, isn't tested here. Each reactant and product is at its lowest found, in a cell of its own with the whole layer. But Nb(CH3)3Cl2* was sought by landing the free molecule, so a lower form may lie behind a barrier. A path may pass through such a form, and the values still count from the given one.", "the_layer_alone_in_rev-vdW-DF2": {"copies_by_their_bonds": {"Cl to 1 Nb and 1 Si": 6, "Cl to 1 Si": 5, "Cl to 1 Nb": 1}, "it_rebuilds_the_face": "It moves atoms of the slab by up to about 1.1 Å."}, "search": "The learned potential PET-MAD began 18 scans and 40 guesses with the bonds half made, tried tops in 64 further arrangements of the spectators, and refined the lowest. DFT tried 3 of its lowest paths, and a lower one may exist. Moves between sites, of the spectators too, are taken to be faster than the step.", "known_errors": ["Against 15 barriers of small molecules on Ru, Rh, Ir and NiAl, derived from measurements (three are those of functionals that match molecular beams, one of them RPBE), the mean absolute error was 0.41 eV (46% of the mean size) in rev-vdW-DF2, 0.50 (55%) in r²SCAN+rVV10, 0.35 (39%) in optB88-vdW and 0.16 (18%) in RPBE. On average rev-vdW-DF2 put the 7 from the gas 0.56 eV (77%) too low, the 5 splittings on the surface 0.29 eV (31%) too low and the 3 recombinations 0.28 eV (22%) too high. In rev-vdW-DF2, 29 differences between them of over 0.2 eV (0.87 on average) were 58% off, and 86% had the right sign. So rev-vdW-DF2 missed our pass mark (0.2 eV and 25%, with differences under 50% off and 85% right in sign). RPBE met it. Trends between faces are barely tested. No measured case had a halogen, a precursor or a large ligand, or was on Mo or a silicide.", "In all 26 whole reactions that were checked against tabulated enthalpies (of metal halides, carbonyls and RuO₄), all four methods put the way from the gaseous precursor to the film too far uphill, by a mean 1.6 to 1.9 eV a molecule (47% to 57% of the mean size). Their spread doesn't show this error, and how it's shared among the steps is unknown.", "That check is of clean faces. Among spectators only two values were checked, water's binding among O on Ru and CO's barrier to burning among O on Rh (with 0.44 of a layer, against the measured 0.5), and the mean absolute error was 0.18 eV (20% of the mean size) in rev-vdW-DF2, 0.33 (37%) in r²SCAN+rVV10, 0.18 (21%) in optB88-vdW and 0.27 (30%) in RPBE. These are too few for a pass.", "A lower arrangement may exist. A fragment that is no step's reactant has seldom had such a start.", "Of 161 random states and tops on covered faces, a search twice as long from another seed found one lower by over 0.1 eV for 29 (18%), by 1.12 eV at most, and only a higher one for 25. It found one for 1 of the 2 that had none.", "In 14 random cases with no spin in the narrower cells, VASP's r²SCAN+rVV10 gave the saddles' heights over their two ends within 0.008 eV of this program's on average (1.0% of their mean size), and 0.04 eV at worst."], "outcome": "The top is a saddle that was converged on DFT's forces, with a negative curvature along its mode. DFT relaxations from its two sides gave the structures before and after it. Those could stop at 0.05 eV/Å, so either may be a shelf and no true minimum.", "top_above_the_reactants_eV": {"covered": {"rev-vdW-DF2": 1.68, "r²SCAN+rVV10": 1.87, "optB88-vdW": 2.02, "RPBE": 4.23, "range": "2.55 eV, 104% of their mean size (0.34 eV without RPBE)"}, "clean": {"rev-vdW-DF2": 0.49, "r²SCAN+rVV10": 0.53, "optB88-vdW": 0.5, "RPBE": 0.51}}, "top_above_the_free_molecule_eV": {"covered": {"rev-vdW-DF2": 1.21, "r²SCAN+rVV10": 1.35, "optB88-vdW": 1.37, "RPBE": 4.53, "range": "3.32 eV, 157% of their mean size (0.16 eV without RPBE)", "signs": "agree"}, "clean": {"rev-vdW-DF2": -1.23, "r²SCAN+rVV10": -1.15, "optB88-vdW": -1.07, "RPBE": 0.92}}, "rise_of_the_top_from_the_clean_face_eV": {"rev-vdW-DF2": 2.44, "r²SCAN+rVV10": 2.5, "optB88-vdW": 2.44, "RPBE": 3.61, "range": "1.17 eV, 43% of their mean size (0.06 eV without RPBE)", "signs": "agree"}, "rates": {"about": "By transition-state theory, at kT/h over the highest in free energy of the top and the two sides, with no tunnelling, diffusion or count of equivalent paths. Where two fragments meet, a constant is per site, and is to be multiplied by both coverages. The adsorbate's atoms vibrate harmonically on a rigid slab, with imaginary modes and those under 50 cm⁻¹ raised to that, which understates the entropy of what is loosely bound. They leave out the layer's own vibrations and the entropy of its arrangements. The products apart have no energy here, so no rise to them is counted.", "°C": [200, 300, 400], "forward": {"rev-vdW-DF2_zero_point_change_to_the_top_eV": -0.02, "rev-vdW-DF2_prefactor_over_the_top_at_300_°C_per_s": "2.0e+08", "log10_rate_constant_per_s": {"rev-vdW-DF2": [-9.2, -6.3, -4.2], "r²SCAN+rVV10": [-11.2, -7.9, -5.6], "optB88-vdW": [-12.9, -9.3, -6.8], "RPBE": [-36.3, -28.7, -23.3], "range": [27.1, 22.4, 19.1], "range_without_RPBE": [3.7, 3.0, 2.6]}}, "from_the_gas": {"about": "Of an ideal gas that is trapped at every collision, and then either leaves or takes this step, on 15 sites a nm². It assumes a free way to where the path begins, which may be a ready hole in the layer, so the real chance may be orders of magnitude lower.", "collisions_per_site_and_s_at_10_Pa": [5600.0, 5100.0, 4700.0], "log10_chance_per_collision_if_the_way_in_is_free": {"rev-vdW-DF2": [-22.0, -19.7, -18.1], "r²SCAN+rVV10": [-23.5, -20.9, -19.1], "optB88-vdW": [-23.7, -21.1, -19.3], "RPBE": [-57.4, -48.9, -42.9], "range": [35.4, 29.2, 24.8], "range_without_RPBE": [1.7, 1.4, 1.2]}}}, "in_rev-vdW-DF2": {"apart": {"Nb(CH3)3Cl2*": "it lies clear of the slab"}, "along_the_path": {"before": {"eV_against_the_top_on_the_structures_mesh": -0.59, "parting_C10–H13_Å": 1.15, "bonded": "Nb to 3 Nb and 2 Si; C to 1 Si; C to 1 Nb; H to 1 Nb; Cl to 1 Nb (×2)"}, "top": {"eV_against_the_top_on_the_structures_mesh": 0.0, "parting_C10–H13_Å": 1.85, "bonded": "Nb to 3 Nb and 2 Si; C to 1 Si; C to 1 Nb; H to 1 Nb and 1 Si; Cl to 1 Nb (×2)"}, "after": {"eV_against_the_top_on_the_structures_mesh": -0.06, "parting_C10–H13_Å": 2.21, "bonded": "Nb to 3 Nb and 2 Si; C to 1 Si; C to 1 Nb; H to 1 Nb and 1 Si; Cl to 1 Nb (×2)"}}, "at_the_top": {"bonds_to_the_slab_Å": {"Nb1–Si(s)": [2.58, 2.61], "Nb1–Nb(s)": [3.3, 3.41, 3.48], "C6–Si(s)": [1.94], "C10–Nb(s)": [2.36], "H13–Si(s)": [1.73], "H13–Nb(s)": [1.84], "Cl14–Nb(s)": [2.59], "Cl15–Nb(s)": [2.57]}, "own_bonds_Å": {"Nb1–C2": 2.23, "Nb1–C6": 2.5, "Nb1–H9": 2.13, "Nb1–C10": 2.11, "Nb1–Cl14": 2.57, "Nb1–Cl15": 2.39}, "bader_charge_e": -1.36, "bader_charges_e": {"Nb1": 1.63, "C2": -0.37, "C6": -0.74, "C10": -0.68, "Cl14": -0.57, "Cl15": -0.53}, "work_function_eV": {"the_layer_alone": 5.55, "with_it": 5.23}, "wavenumbers_cm-1": "309i 89 121 142 151 169 180 182 206 215 242 255 261 330 336 344 412 432 449 464 517 581 607 653 694 731 739 798 941 1151 1275 1307 1326 1388 1391 1406 1641 2772 2888 2929 3002 3009 3026 3057 3083", "to_the_nearest_spectators_Å": ["H8–Cl(l) 2.25", "H13–Cl(l) 2.46", "H7–Cl(l) 2.48"], "structure_Å": "Nb1 0.00 0.00 1.11; C2 -0.11 -0.21 3.33; H3 -1.08 0.04 3.78; H4 0.10 -1.28 3.54; H5 0.68 0.39 3.81; C6 -1.95 1.55 1.21; H7 -1.87 2.62 1.44; H8 -3.01 1.24 1.22; H9 -1.54 1.05 2.12; C10 0.72 1.99 1.02; H11 1.60 1.88 1.68; H12 0.13 2.84 1.38; H13 1.74 3.21 0.08; Cl14 -2.16 -1.38 1.27; Cl15 2.19 -0.83 1.57; Nb(s) -2.10 -1.34 -1.32; Nb(s) 1.15 2.13 -1.29; Nb(s) 2.45 -0.73 -0.98; Si(s) -1.43 1.31 -0.64; Si(s) 0.25 -2.02 -0.48; Si(s) 1.90 4.83 -0.51; Cl(l) -4.80 0.57 2.41; Cl(l) 1.56 5.16 1.57; Cl(l) -1.50 4.80 0.32"}}, "notes": ["Nb(CH3)3Cl2* is bound differently on the clean face (Nb to 3 Nb and 3 Si; C to 1 Si; C to 1 Nb; H to 1 Nb; Cl to 1 Nb (×2)), so the two faces' values are of unlike states.", "In RPBE the reactant lies above the free molecule at this structure, so barriers and rates from that state mean little there."], "doubts": ["Some of these results are doubtful; see the notes after them."], "notes_on_the_results": {"doubts": ["Nb(CH3)3Cl2*, with the layer, moves an atom of the slab by about 1.07 Å, so it doesn't simply lie on the face as that was cut.", "In rev-vdW-DF2 1 of 5 starts of Nb(CH3)3Cl2* didn't stay as they were. The lowest of those moved an atom of the surface by 2.0 Å, 1.33 eV above the given state.", "The top, with the layer, moves an atom of the slab by about 1.67 Å, so it doesn't simply lie on the face as that was cut."]}, "run_times": ["a search for a fragment's layers with the learned potential PET-MAD (107 atoms): 3,596 s on 16 vCPUs (AMD EPYC).", "anneals by molecular dynamics, and relaxations with a learned potential, and not DFT (99 atoms): 92 s on one shared H100.", "relaxations with a learned potential, and not DFT (99 atoms): 1 s on one shared H100.", "rev-vdW-DF2 relaxation of a slab in our DFT code, 5 runs (99 atoms): 76 to 120 s each on 16 vCPUs (AMD EPYC).", "rev-vdW-DF2 single point on a slab in our DFT code, with a search for lower electronic states, 4 runs (99 to 114 atoms): 21 to 748 s each on 16 vCPUs (AMD EPYC, Intel Xeon).", "a search for a fragment's poses with the learned potential PET-MAD (102 atoms): 1,352 s on 16 vCPUs (AMD EPYC).", "a search for a step's saddles with the learned potential PET-MAD, 2 runs (102 to 114 atoms): 705 to 1,390 s each on 16 vCPUs (AMD EPYC).", "a search for a fragment's poses among spectators with the learned potential PET-MAD (114 atoms): 1,114 s on 16 vCPUs (AMD EPYC).", "rev-vdW-DF2 search for a saddle and its ends in our DFT code, with the learned potential PET-MAD choosing the steps (114 atoms): 2,785 s on 16 vCPUs (Intel Xeon).", "r²SCAN+rVV10 single point on a slab in our DFT code, with a search for lower electronic states, 2 runs (99 to 114 atoms): 145 to 312 s each on 16 vCPUs (AMD EPYC, Intel Xeon).", "optB88-vdW single point on a slab in our DFT code, with a search for lower electronic states, 2 runs (99 to 114 atoms): 111 to 399 s each on 16 vCPUs (Intel Xeon).", "RPBE single point on a slab in our DFT code, with a search for lower electronic states, 2 runs (99 to 114 atoms): 53 to 85 s each on 16 vCPUs (AMD EPYC, Intel Xeon).", "rev-vdW-DF2 force constants of an adsorbate by finite differences in our DFT code, 3 runs (114 atoms): 452 to 1,467 s each on 16 vCPUs (AMD EPYC, Intel Xeon)."]}